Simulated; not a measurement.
{"formula": "Sc12Co6In", "space_group": "Im-3", "property": "magnetic ground state among collinear orders", "method": {"name": "r²SCAN", "program": "dft", "known_error": "On metals of V to Ni other than oxides and halides in our tests, it told rightly whether a magnet has a net moment or is an antiferromagnet in 82 of 96, made strong magnets' net moments 14% too large on average, and gave moments to 13 of 22 that have no magnetic order. Its competing phases and elements may have used any of our builds. Put on one zero, their energies agreed within 0.13 meV per atom in nine of ten, but about one magnetic run in fifty ended in another state."}, "notes": ["The moments are spins alone, and a site's is that within a sphere whose radius is about 0.4 of its atom's shortest bond.", "Moments that are too large can reverse the polarisation's sign, as they do in iron.", "r²SCAN puts the magnetic metals Cr, Fe and Co too low in energy beside many of their compounds, so one that has been made can seem unstable, most of all where that element is among its competing phases.", "In our tests r²SCAN made most magnetic metals' net moments too large, a few by over half. A weak moment can be several times too large, and even a large one may not be real."], "caution": "Some of these results are doubtful; see the notes after them.", "structure": {"cell": {"a": 8.994}, "sites": [["Sc", "24g", 0, 0.1953, 0.2966], ["Co", "12e", 0.1191, 0, 0.5], ["In", "2a", 0, 0, 0]], "relaxed_in": "r²SCAN", "starting_structure": "a calculated one from the Alexandria database"}, "values": {"magnetic_order": "ferrimagnetic", "kind_of_order_is_decided_in_this_method": true, "net_moment_μB_per_formula_unit": 0.86, "magnetisation_T": 0.027, "site_moments_μB": {"Sc": -0.13, "Co": 0.8}, "spin_polarisation_at_fermi_level_percent": -34, "list_of_orders": [{"order": "parallel spins on Co", "energy_meV_per_magnetic_atom": 0}, {"order": "spins opposed in 1/3 of the Co–Co pairs at 3.59 Å", "energy_meV_per_magnetic_atom": 13.4}, {"order": "spins opposed in all of the Co–Co pairs at 3.59 Å (0.4 μB on Co)", "energy_meV_per_magnetic_atom": 27}, {"order": "no moments", "energy_meV_per_magnetic_atom": 28}]}, "ground_state": {"method": "r²SCAN", "program": "dft", "energy_above_hull_meV_per_atom": 47}, "notes_on_the_results": {"notes": ["By their coarse meshes of k-points, the list's energies can be several meV off.", "The polarisation is averaged over about 0.1 eV, and is negative since it favours the minority spin.", "The sites' moments are largely cancelled by an opposed spin that is spread over the other atoms and between them.", "This is the lowest state found from seven collinear starts. The list's distances and energies, per Co, are from rougher runs with fewer k-points, on the structure relaxed from parallel spins. With the two compared states relaxed and with the full k-points, the best other state whose large spins aren't parallel lies 12.2 meV per Co higher.", "It isn't a half-metal: the minority spin has a gap of 0.08 eV, but the Fermi level lies 0.22 eV below it."]}}